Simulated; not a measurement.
{"formula": "CdZnTe2", "space_group": "P-4m2", "property": "quasiparticle band gap", "method": {"name": "G₀W₀ from r²SCAN, without phonons or spin–orbit coupling, but for the values that name the coupling", "program": "dft", "known_error": "In our tests on 16 semiconductors with heavy atoms, none an oxide, G₀W₀ from r²SCAN missed the measured band gap by 0.2 eV on average without spin–orbit coupling, and by 0.13 with it."}, "notes": ["For the gap with spin–orbit coupling, each band edge is moved as the coupling moves it in r²SCAN.", "The DFT code gives the quasiparticle levels, and our own scripts extrapolate them in plane waves and k-points and interpolate them onto a denser mesh of k-points."], "values": {"band_gap_eV": 2.06, "gap_type": "direct", "valence_top_at": "Γ", "conduction_bottom_at": "Γ", "least_direct_gap_eV": 2.06, "numerical_error_eV": 0.06, "quasiparticle_weight_at_valence_top": 0.78, "quasiparticle_weight_at_conduction_bottom": 0.8, "gap_between_the_same_states_in_r²SCAN_eV": 1.41, "gap_between_the_same_states_with_bare_exchange_eV": 7.0, "band_gap_with_spin_orbit_eV": 1.8, "least_direct_gap_with_spin_orbit_eV": 1.8}, "structure": {"cell": {"a": 4.436, "c": 6.346}, "sites": [["Cd", "1a", 0, 0, 0], ["Zn", "1c", 0.5, 0.5, 0.5], ["Te", "2g", 0, 0.5, 0.2705]], "relaxed_in": "r²SCAN+rVV10", "starting_structure": "an ordered model of a disordered alloy, made by putting other elements into a structure from the Materials Project or the Crystallography Open Database and relaxing it with the learned potential PET-OMat"}, "ground_state": {"method": "r²SCAN+rVV10", "program": "dft", "energy_above_hull_meV_per_atom": 12, "band_gap_eV": 1.38, "band_gap_with_spin_orbit_eV": 1.11, "magnetic_order": "none"}, "notes_on_the_results": {"notes": ["G₀W₀ starts from r²SCAN without rVV10, whose gap on this structure is 1.41 eV.", "On 108 k-points, with the screening and the empty bands cut off at 100 eV, G₀W₀'s gap is an unconverged 2.00 eV. Extrapolating the mesh, from 75 and 108 points, changes that by +0.02 eV. Extrapolating the basis, by runs with harder PAW files and cutoffs of up to 400 eV on a coarser mesh, and by a remainder that is fitted to higher cutoffs in small cells, changes it by +0.05 eV. The numerical error is about ±0.06 eV, mostly from the basis.", "The remaining notes are on the crystal's structure and ground state.", "Another structure of this formula, one from the Materials Project in space group I-42d, lies 8 meV per atom below the crystal."]}, "run_times": {"this_property": ["G₀W₀@r²SCAN quasiparticle energies with their ground state, 5 runs (4 atoms): from 6 s (4 k-points, 316 bands, 100 eV screening cutoff) to 31 s (108 k-points, 316 bands, 100 eV screening cutoff) on 4 vCPUs (AMD EPYC), summing to 89 s.", "G₀W₀@r²SCAN quasiparticle energies with their ground state (4 atoms, 4 k-points, 2,305 bands, 400 eV screening cutoff): 28 s on 16 vCPUs (AMD EPYC).", "r²SCAN+rVV10 single point with band energies (4 atoms, 72 k-points, bands at 27 k-points): 6 s on 4 vCPUs (AMD EPYC).", "r²SCAN single point, 2 runs (4 atoms): 5 s (72 k-points) and 7 s (294 k-points) on 4 vCPUs (AMD EPYC).", "r²SCAN single point with band energies, 2 runs (4 atoms, 72 k-points): 4 s (bands at 13 k-points) and 10 s (bands at 66 k-points) on 4 vCPUs (AMD EPYC).", "r²SCAN+SOC single point with band energies (4 atoms, 72 k-points, with a search for the band edges over many further k-points): 8 s on 16 vCPUs (AMD EPYC).", "Together these used 18 vCPU-minutes."]}}